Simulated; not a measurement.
{"material": "amorphous SiO₂/largely crystalline HfO₂ with an oxide layer of 50% Nb and 50% Y", "family": "dipole layers between amorphous silica and largely crystalline hafnia", "design": {"dopant": "Nb", "codopant": "Y", "share": 50}, "added_cations_1e14_per_cm2": {"Nb": 3.63, "Y": 3.63}, "method": "Learned potentials made this structure. NEP89 quenched the two films, and PET-MAD relaxed them, and then, with every mass set to 25 u, melted the middle of the stack at 5000 K, held it at 3200 K for 4.5 ps, cooled it to 1400 K in 9 ps and then to 100 K, and relaxed it. r²SCAN at 500 eV (PAW, Γ point, dipole correction) then relaxed it for up to 12 steps, towards 0.12 eV/Å. Atoms tagged 0 stayed where the potentials put them, and those tagged 2 moved as one body. The undoped stacks' and crystalline oxides' values were calculated beforehand in the DFT code, with the same PAW files. A threshold shift is the vacuum step of a blank, which is the same stack with a layer of HfO₂, less this stack's.", "check_against_measurements": "This method missed its check: for six elements, differences between mean shifts were 0.32 V off, where 0.25 was allowed and predicting no change gives 0.44. That supports a large change's direction, and not its size. The other quantities are unchecked. No measured shift was compared for Nb. Measured with Y alone, in other stacks: −0.14 V for 0.1 nm of its oxide, and −0.22 V for 0.7 nm (Zheng et al., IEEE Transactions on Electron Devices, 2022).", "limits": "There is no silicon channel, gate metal or fixed charge, and the layer was put at the interface by hand. The potentials have no explicit long-range electrostatics. PET-MAD's energies favour large dipoles more than r²SCAN's do, so it probably exaggerates differences between layers. The slab's free faces can set its gap. The melt's height is fixed by an assumed volume for each oxide, which the added thickness mostly repeats.", "note": "This is one small glass. Its step scatters from glass to glass by 0.6 to 1.2 V, depending on the layer, so only the mean of many is a prediction. A state's shares are as the DFT code divides it among the atoms, and another division would give other shares.", "zero_of_the_shifts": "The blank only adds HfO₂ to HfO₂, which should shift nothing, yet its vacuum step lies 0.26 ± 0.05 V from that of the stack with no layer, for an unknown cause. So the zero of these shifts is unsure by about that much, and those from the blank were mostly more negative than the measured ones. This layer's mean shift is negative from the blank and positive from the stack with no layer, so the calculation doesn't show which way it moves a threshold.", "threshold_shift_of_all_cells_V": {"mean": -0.158, "standard_error": 0.061, "cells": 126, "mean_from_the_stack_with_no_layer": 0.104}, "r2SCAN": {"vacuum_step_hafnia_less_silica_eV": -0.317, "slab_gap_eV": 3.071, "highest_filled_state_shares": {"Si": 0.0, "O": 0.95, "Hf": 0.04, "Nb": 0.0, "Y": 0.0}, "lowest_empty_state_shares": {"Si": 0.01, "O": 0.3, "Hf": 0.01, "Nb": 0.66, "Y": 0.01}, "threshold_shift_V": -1.549, "largest_force_left_eV_per_angstrom": 0.118, "dopants": {"Nb": {"effective_coordination_number": 4.9, "oxygen_bond_angstrom": 1.923, "share_of_its_oxygens_on_Si": 0.22, "share_of_its_oxygens_on_Hf": 0.61}, "Y": {"effective_coordination_number": 5.2, "oxygen_bond_angstrom": 2.283, "share_of_its_oxygens_on_Si": 0.38, "share_of_its_oxygens_on_Hf": 0.52}}, "Si_O_Si_bridges": 43, "oxygens_on_one_Si": 10, "O_O_bonds": 0}, "structure_from_the_learned_potentials": {"cell_angstrom": [10.5, 10.5, 30.0], "elements": "Si O O O O Si O Si O O O O O O O O Si O O O O Si Si O Si Si Si Si O O O O O O O O O Si O O O Si Si O O O Si O Si Si Si Si O O Si O O O O O O O Si Si O O Si Si O Si O O O O O O O Hf O O O O O O Hf Hf Hf Hf Hf Hf Hf O O Hf Hf Hf Hf Hf Hf Hf Hf Hf Hf O O O O O Hf O O O Hf O O Hf O O O O O O O O O O O O O Hf O O Hf O O O O O Hf O O O O O Nb O O Y O O O O Y O O Y O Nb O O O Nb O O O Nb O Y", "tags": "000001100110010111111111100010001000000110111110011101001001010011111110221112121112121112222121111112212212211121221112221222122211222211122112111111111111111111111111", "positions_angstrom": [[9.438, 1.567, 7.622], [3.667, 6.087, 7.782], [10.252, 8.343, 6.002], [7.912, 2.169, 7.775], [0.241, 3.894, 8.903], [9.57, 9.153, 12.15], [3.66, 4.872, 12.816], [0.986, 3.529, 7.53], [6.335, 0.138, 7.537], [7.096, 5.933, 11.7], [4.649, 0.002, 11.057], [3.45, 8.221, 9.305], [4.907, 9.695, 5.645], [1.095, 1.546, 11.512], [9.073, 8.654, 8.501], [8.914, 3.495, 15.443], [9.382, 5.065, 15.186], [6.586, 1.508, 11.841], [8.812, 5.632, 13.748], [3.332, 8.718, 12.469], [0.561, 8.81, 12.745], [6.296, 7.068, 10.916], [6.708, 2.373, 13.186], [0.461, 4.913, 14.941], [10.406, 5.125, 9.99], [6.342, 1.71, 7.892], [2.511, 9.424, 8.715], [1.383, 8.343, 6.205], [8.564, 9.444, 13.313], [2.467, 2.821, 7.652], [5.47, 8.047, 7.585], [5.261, 2.635, 7.076], [3.517, 8.838, 15.391], [9.355, 0.16, 6.842], [1.267, 4.969, 6.856], [10.402, 2.577, 6.766], [9.43, 6.233, 9.242], [3.481, 10.419, 6.057], [10.253, 1.352, 9.016], [1.685, 10.213, 9.833], [5.008, 6.47, 10.014], [2.72, 5.62, 6.535], [3.917, 3.28, 12.774], [9.449, 4.647, 11.263], [5.809, 1.816, 9.404], [5.253, 10.239, 13.69], [1.352, 1.583, 13.125], [7.583, 8.795, 6.256], [6.082, 9.27, 6.721], [5.296, 1.473, 10.869], [4.78, 9.483, 12.355], [8.786, 7.619, 9.668], [2.229, 6.995, 5.771], [9.739, 10.354, 11.059], [9.071, 9.065, 6.913], [2.196, 9.582, 5.486], [10.429, 1.947, 13.839], [1.453, 8.596, 7.811], [3.56, 4.339, 5.869], [7.174, 7.639, 9.711], [3.37, 10.364, 7.697], [1.27, 5.776, 10.564], [4.518, 7.212, 8.594], [3.714, 2.834, 6.555], [7.682, 1.573, 14.229], [2.443, 6.103, 16.693], [9.168, 2.009, 14.873], [8.284, 5.018, 12.347], [2.478, 2.75, 13.364], [0.427, 0.644, 10.322], [4.235, 2.644, 11.313], [3.457, 1.497, 5.626], [0.323, 9.736, 22.487], [3.827, 1.962, 22.695], [0.264, 8.565, 18.427], [7.779, 0.473, 18.616], [5.646, 8.545, 20.878], [7.326, 0.49, 24.076], [5.466, 3.233, 20.839], [7.322, 9.736, 22.489], [0.82, 8.856, 15.56], [3.883, 8.301, 19.006], [2.11, 3.281, 20.939], [5.574, 6.897, 24.507], [7.088, 4.389, 20.362], [3.825, 0.488, 24.074], [2.352, 5.145, 14.972], [7.434, 9.81, 20.311], [0.527, 4.479, 20.332], [2.074, 8.327, 22.972], [9.074, 3.08, 22.991], [9.072, 4.454, 24.46], [2.075, 1.64, 24.511], [8.907, 7.055, 18.131], [5.574, 8.327, 22.971], [0.289, 9.741, 20.356], [2.004, 1.658, 18.41], [5.969, 1.366, 18.143], [5.705, 7.173, 19.288], [3.814, 4.47, 20.383], [3.836, 9.768, 20.331], [7.323, 5.746, 24.086], [3.823, 5.747, 24.085], [3.201, 3.404, 18.625], [9.073, 6.896, 24.506], [5.572, 9.701, 24.438], [0.007, 0.526, 18.603], [2.072, 4.454, 24.46], [5.575, 3.078, 22.992], [8.855, 8.84, 16.687], [0.365, 3.026, 18.89], [1.624, 0.602, 16.696], [0.324, 5.746, 24.084], [6.192, 7.829, 14.631], [3.822, 4.486, 22.506], [0.325, 0.49, 24.075], [9.136, 0.667, 20.791], [7.322, 2.907, 18.962], [7.412, 8.319, 18.975], [0.323, 4.488, 22.505], [5.574, 4.455, 24.46], [7.324, 4.488, 22.505], [1.945, 8.578, 20.816], [0.324, 1.965, 22.696], [9.077, 9.699, 24.439], [2.073, 6.896, 24.505], [2.237, 6.872, 13.8], [3.824, 7.21, 22.69], [0.323, 7.21, 22.688], [9.074, 8.325, 22.972], [7.465, 5.837, 18.987], [9.072, 3.574, 20.784], [2.076, 3.079, 22.991], [9.075, 1.639, 24.513], [7.324, 7.209, 22.689], [7.326, 1.964, 22.697], [8.984, 6.008, 16.426], [10.349, 6.007, 19.109], [9.089, 1.965, 19.312], [5.577, 1.639, 24.514], [2.075, 9.701, 24.44], [2.189, 5.715, 20.286], [9.17, 8.598, 20.828], [3.819, 9.735, 22.487], [4.823, 7.366, 15.666], [7.512, 3.684, 12.788], [5.184, 2.752, 13.725], [3.842, 0.589, 15.664], [3.902, 0.988, 17.877], [5.719, 8.209, 11.87], [5.95, 0.376, 16.393], [9.263, 7.883, 11.182], [2.902, 6.583, 11.62], [5.671, 7.512, 17.216], [2.935, 3.408, 15.954], [7.315, 9.744, 15.027], [5.564, 3.136, 17.08], [10.407, 9.909, 16.916], [2.187, 0.473, 20.005], [9.324, 0.823, 15.964], [4.585, 5.461, 15.477], [4.173, 4.27, 17.134], [4.404, 5.575, 18.568], [5.543, 0.363, 19.925], [2.087, 0.299, 13.839], [1.915, 8.763, 14.042], [5.528, 5.76, 20.737], [2.009, 7.088, 18.665]]}, "structure_after_r2SCAN": {"cell_angstrom": [10.5, 10.5, 30.0], "elements": "Si O O O O Si O Si O O O O O O O O Si O O O O Si Si O Si Si Si Si O O O O O O O O O Si O O O Si Si O O O Si O Si Si Si Si O O Si O O O O O O O Si Si O O Si Si O Si O O O O O O O Hf O O O O O O Hf Hf Hf Hf Hf Hf Hf O O Hf Hf Hf Hf Hf Hf Hf Hf Hf Hf O O O O O Hf O O O Hf O O Hf O O O O O O O O O O O O O Hf O O Hf O O O O O Hf O O O O O Nb O O Y O O O O Y O O Y O Nb O O O Nb O O O Nb O Y", "tags": "000001100110010111111111100010001000000110111110011101001001010011111110221112121112121112222121111112212212211121221112221222122211222211122112111111111111111111111111", "positions_angstrom": [[9.438, 1.567, 7.622], [3.667, 6.087, 7.782], [10.252, 8.343, 6.002], [7.912, 2.169, 7.775], [0.241, 3.894, 8.903], [9.644, 9.088, 12.105], [3.688, 4.794, 12.685], [0.986, 3.529, 7.53], [6.335, 0.138, 7.537], [7.034, 5.85, 11.649], [4.652, -0.062, 10.918], [3.45, 8.221, 9.305], [4.907, 9.695, 5.645], [1.091, 1.599, 11.43], [9.073, 8.654, 8.501], [8.929, 3.437, 15.34], [9.418, 4.987, 15.05], [6.591, 1.399, 11.789], [8.739, 5.588, 13.682], [3.439, 8.601, 12.335], [0.663, 8.616, 12.506], [6.313, 7.019, 10.849], [6.724, 2.276, 13.125], [0.467, 4.81, 14.678], [10.382, 5.11, 9.978], [6.342, 1.71, 7.892], [2.511, 9.424, 8.715], [1.383, 8.343, 6.205], [8.77, 9.43, 13.358], [2.467, 2.821, 7.652], [5.47, 8.047, 7.585], [5.261, 2.635, 7.076], [3.55, 8.755, 15.226], [9.355, 0.16, 6.842], [1.267, 4.969, 6.856], [10.402, 2.577, 6.766], [9.43, 6.233, 9.242], [3.481, 10.419, 6.057], [10.253, 1.352, 9.016], [1.698, 10.217, 9.824], [4.968, 6.452, 10.014], [2.72, 5.62, 6.535], [3.937, 3.207, 12.691], [9.418, 4.613, 11.221], [5.834, 1.839, 9.39], [5.236, 10.229, 13.56], [1.362, 1.55, 13.034], [7.583, 8.795, 6.256], [6.082, 9.27, 6.721], [5.304, 1.408, 10.817], [4.837, 9.438, 12.228], [8.741, 7.593, 9.628], [2.229, 6.995, 5.771], [9.781, 10.313, 11.04], [9.071, 9.065, 6.913], [2.196, 9.582, 5.486], [10.447, 1.888, 13.756], [1.453, 8.596, 7.811], [3.56, 4.339, 5.869], [7.142, 7.462, 9.554], [3.37, 10.364, 7.697], [1.249, 5.746, 10.531], [4.518, 7.212, 8.594], [3.714, 2.834, 6.555], [7.708, 1.485, 14.162], [2.482, 5.927, 16.476], [9.19, 1.945, 14.79], [8.237, 4.951, 12.289], [2.484, 2.716, 13.277], [0.435, 0.639, 10.3], [4.228, 2.555, 11.243], [3.457, 1.497, 5.626], [0.419, 9.496, 22.18], [3.923, 1.722, 22.388], [0.371, 8.413, 18.164], [7.857, 0.322, 18.365], [5.722, 8.338, 20.581], [7.422, 0.25, 23.768], [5.566, 3.02, 20.503], [7.418, 9.495, 22.181], [0.853, 8.761, 15.334], [3.99, 8.146, 18.69], [2.205, 3.036, 20.606], [5.67, 6.656, 24.199], [7.189, 4.215, 20.082], [3.921, 0.248, 23.767], [2.362, 4.998, 14.764], [7.522, 9.639, 20.043], [0.626, 4.294, 20.057], [2.17, 8.087, 22.664], [9.171, 2.84, 22.684], [9.169, 4.214, 24.153], [2.172, 1.4, 24.204], [9.04, 6.977, 17.993], [5.671, 8.086, 22.664], [0.392, 9.54, 20.092], [2.092, 1.515, 18.26], [6.052, 1.233, 17.974], [5.806, 6.992, 19.008], [3.918, 4.273, 20.092], [3.94, 9.599, 20.023], [7.42, 5.506, 23.778], [3.92, 5.507, 23.778], [3.283, 3.258, 18.338], [9.17, 6.655, 24.199], [5.669, 9.461, 24.131], [0.11, 0.362, 18.407], [2.168, 4.214, 24.153], [5.671, 2.838, 22.685], [8.937, 8.755, 16.488], [0.433, 2.872, 18.587], [1.726, 0.477, 16.517], [0.42, 5.506, 23.777], [6.163, 7.754, 14.344], [3.918, 4.246, 22.199], [0.421, 0.25, 23.767], [9.21, 0.465, 20.526], [7.43, 2.774, 18.653], [7.462, 8.192, 18.669], [0.419, 4.248, 22.198], [5.67, 4.214, 24.152], [7.421, 4.248, 22.198], [2.047, 8.347, 20.502], [0.421, 1.724, 22.388], [9.173, 9.459, 24.132], [2.169, 6.656, 24.197], [2.324, 6.785, 13.679], [3.92, 6.97, 22.382], [0.419, 6.969, 22.38], [9.171, 8.085, 22.664], [7.601, 5.716, 18.794], [9.168, 3.366, 20.498], [2.172, 2.838, 22.684], [9.171, 1.398, 24.206], [7.42, 6.969, 22.381], [7.422, 1.724, 22.39], [9.117, 5.938, 16.299], [10.47, 5.864, 18.922], [9.175, 1.794, 19.048], [5.673, 1.399, 24.206], [2.171, 9.461, 24.132], [2.303, 5.505, 20.042], [9.266, 8.353, 20.486], [3.916, 9.495, 22.179], [4.846, 7.249, 15.424], [7.512, 3.585, 12.692], [5.195, 2.673, 13.641], [3.914, 0.506, 15.512], [3.98, 0.798, 17.783], [5.895, 8.28, 11.724], [5.993, 0.218, 16.244], [9.074, 7.889, 11.167], [2.917, 6.512, 11.512], [5.78, 7.354, 16.924], [2.99, 3.254, 15.721], [7.363, 9.586, 14.955], [5.613, 2.923, 16.782], [10.486, 9.819, 16.712], [2.247, 0.272, 19.817], [9.402, 0.804, 15.913], [4.627, 5.342, 15.244], [4.265, 4.111, 16.85], [4.517, 5.404, 18.28], [5.67, 0.193, 19.736], [2.096, 0.219, 13.64], [1.988, 8.679, 13.876], [5.616, 5.562, 20.454], [2.108, 6.927, 18.47]]}, "run_times": ["melt and quench of 2 cells with the learned potential PET-MAD, 64 runs (168 atoms): 2,430 to 6,181 s each on 4 vCPUs (AMD EPYC, Intel Xeon).", "r²SCAN relaxation, 128 runs (168 atoms): 105 to 1,023 s each on 16 vCPUs (AMD EPYC, Intel Xeon).", "HSE06 single point, 4 runs (168 atoms): 433 to 1,474 s each on 16 vCPUs (AMD EPYC, Intel Xeon)."]}